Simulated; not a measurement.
{"formula": "MnRhSnO6", "space_group": "P4_2nm", "property": "piezoelectric response", "method": {"name": "PBEsol+U (U = 3.9 eV on Mn and 3.5 eV on Rh), from the Berry phases and stresses of strained cells, the Born charges and the vibrations at Γ, at 0 K, in its magnetic order", "program": "dft", "known_error": "In our tests of r²SCAN on three crystals like wurtzite, d₃₃ was 2 to 20% from the measured one, and a soft crystal's coefficients, or those whose electrons' and atoms' parts largely cancel, can be much further off; none of those tests was on a magnet or was in PBEsol+U."}, "notes": ["The coefficients are the independent ones of one domain, in Voigt's notation, with x along a and y in the plane of a and b. e is for a held strain, and d for a free crystal. Both change sign in the inverted crystal.", "The values leave out spin–orbit coupling.", "The remaining notes are on the crystal's structure and ground state.", "The magnetic orders were compared without spin–orbit coupling, which is strong on Rh, and can change which is lowest.", "r²SCAN+U can choose the wrong magnetic order, or give one to a crystal that really has none."], "caution": "Some of these results are doubtful; see the notes after them.", "values": {"largest_longitudinal_e_C_per_m2": 0.07, "largest_longitudinal_d_pC_per_N": 0.3, "largest_shear_d_pC_per_N": 0.5, "size_of_hydrostatic_d_pC_per_N": 0.3, "largest_longitudinal_g_mV_m_per_N": 1.4, "largest_thickness_coupling_k2_percent": 0.0, "largest_shear_thickness_coupling_k2_percent": 0.0, "largest_clamped_film_e31f_C_per_m2": 0.09, "largest_harvesting_figure_GPa": 0.04, "e_C_per_m2": {"e15": 0.05, "e31": 0.08, "e33": -0.01}, "d_pC_per_N": {"d15": 0.5, "d31": 0.2, "d33": -0.2}, "elastic_constants_GPa": {"C11": 258, "C12": 210, "C13": 156, "C33": 435, "C44": 91.7, "C66": 208}}, "structure": {"cell": {"a": 4.55, "c": 9.236}, "sites": [["Mn", "2a", 0, 0, 0], ["Rh", "2a", 0, 0, 0.3339], ["Sn", "2a", 0, 0, 0.6655], ["O", "4c", 0.1846, 0.1846, 0.1598], ["O", "4c", 0.1963, 0.1963, 0.8403], ["O", "4c", 0.2034, 0.2034, 0.4967]], "relaxed_in": "r²SCAN+U (U = 1.7 eV on Mn)", "starting_structure": "a calculated one from the Alexandria database"}, "ground_state": {"method": "r²SCAN+U", "program": "dft", "energy_above_hull_meV_per_atom": 80, "magnetic_order": "ferrimagnetic"}, "notes_on_the_results": {"notes": ["In r²SCAN+U the gap is under 0.3 eV, so the crystal was relaxed again in PBEsol+U, with a U of 3.9 eV on Mn and 3.5 eV on Rh. These results are for that crystal, and the structure that is given is the one from which it began. The new cell is the same size, and its gap on the k-mesh is 0.42 eV. Part of any difference from a crystal whose values are in another functional is then the functional's.", "The longitudinal e is largest in size along any direction 56° from c, at +0.07 C/m². Of that, −0.12 comes from the electrons with the atoms held, and +0.19 from the atoms' shifts, to which the vibration at 455 cm⁻¹ (98% O, by kinetic energy) gives +0.16.", "A plate's most nearly longitudinal thickness vibration has a coupling k² of under 0.1%, however the plate is cut. A shear thickness vibration's k² is under 0.1% in any cut.", "In a film that its substrate holds in the plane, the transverse coefficient e₃₁,f, which is the charge on its faces for a stretch in the plane, is up to 0.09 C/m² in size, with the film's normal along (x, y, z) = (0.17, 0.17, 0.97). With that normal, e₃₁,f is +0.09 C/m² for a stretch along (x, y, z) = (0.71, −0.71, 0.00), against +0.06 for one across that. Of the +0.09, +0.04 comes from the electrons with the atoms held, and +0.05 from the atoms' shifts. The harvesting figure e₃₁,f²/ε is under 0.1 GPa.", "In size, the largest longitudinal d is 0.3 pC/N, along any direction 59° from c. The largest voltage coefficient g of a plate with electrodes on its faces, which is d over the free crystal's permittivity, both along its normal, is 1.4 mV m/N, along any direction 58° from c. The largest shear coefficient of any cut is 0.5 pC/N in size, with the field along any direction normal to c, and the shear in a plane that contains the field. The hydrostatic coefficient, which is the polarisation that an equal pressure on all sides gives, is 0.3 pC/N in size. For a field along the polar axis, in whichever sense gives the larger result, the least of the three principal strain coefficients is −0.2 pC/N. That is no further from zero than its error of 0.8 pC/N, so its sign isn't settled.", "No total e here reaches 0.1 C/m², and two programs' values can differ by 0.02 C/m², so e and the figures that follow from it are rough.", "The remaining notes are on the crystal's structure and ground state.", "The crystal has moments on Rh, which has no U, and in our tests on such compounds so narrow a gap in r²SCAN+U was typically a seventh of HSE06's."]}, "run_times": {"this_property": ["PBEsol+U single point, 15 runs (18 atoms, spin-polarised): from 16 s (32 k-points, light settings) to 50 s (256 k-points) on 4 vCPUs (Intel Xeon), summing to 7.4 min.", "PBEsol+U search for the lowest filling of the orbitals, 2 runs (18 atoms, 16 k-points, spin-polarised, light settings): 18 to 61 s each on 4 vCPUs (Intel Xeon).", "PBEsol+U relaxation (18 atoms, 100 k-points, spin-polarised, 5 steps): 24 s on 16 vCPUs (Intel Xeon).", "PBEsol+U single point with band energies (18 atoms, 192 k-points, bands at 75 k-points, spin-polarised): 30 s on 16 vCPUs (Intel Xeon).", "PBEsol+U single point with band energies, 2 runs (18 atoms, 192 k-points, spin-polarised): 59 s (bands at 7 k-points) and 1.7 min (bands at 23 k-points) on 4 vCPUs (Intel Xeon).", "PBEsol+U DFPT Γ-point phonons, permittivity and Born charges with their ground state (18 atoms, 192 k-points, further k-points of its own for the field's response, spin-polarised): 4.0 min on 16 vCPUs (Intel Xeon).", "PBEsol+U single point with Berry-phase polarisation, 5 runs (18 atoms, 500 k-points, spin-polarised): 28 to 73 s each on 16 vCPUs (Intel Xeon), summing to 4.2 min.", "Together these used 3.2 vCPU-hours."]}}